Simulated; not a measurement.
{"series": "Cu adatoms on faces of Cu", "what_changes": "the face", "about": "These values are gathered from the members' own records, and the series may have further members that aren't given here. A pair of members is compared in the methods that have both. The methods disagree on it if two put it in opposite orders, each by more than any stated margin, and it's otherwise too close to tell if one is within that margin. Signs are counted likewise. A percentage is null where the mean size is within the margin. Agreement between methods doesn't show that they're right.", "quantities": [{"quantity": "barrier for hopping, in the easiest direction, in eV", "methods_and_checks": ["Plane-wave PAW in the DFT code. Sites and paths were searched on a learned potential that was corrected to each member's first method, and were converged in every semilocal one, while any hybrid's values are single points. A barrier for hopping is the highest saddle on the lowest route that was found from the adatom's lowest site to a copy of it, less that site's energy. On flat faces, mostly of metals, r²SCAN+rVV10's barriers have a median error of 26% against 87 measurements, which misses our mark of 20%."], "members": [{"member": "Cu(100)", "r²SCAN+rVV10": 0.624, "PBEsol": 0.63, "RPBE": 0.514}, {"member": "Cu(110)", "r²SCAN+rVV10": 0.313, "PBEsol": 0.325, "RPBE": 0.27}, {"member": "Cu(111)", "r²SCAN+rVV10": 0.058, "PBEsol": 0.059, "RPBE": 0.052}], "agreement": {"margin": 0.02, "all methods": {"on_each_member's_sign": {"agree": 3, "disagree": 0}, "on_each_pair's_order": {"agree": 3, "disagree": 0}}, "PBEsol against r²SCAN+rVV10": {"on_each_member's_sign": {"agree": 3, "disagree": 0}, "on_each_pair's_order": {"agree": 3, "disagree": 0}, "mean_difference": 0.00633, "mean_absolute_difference_as_percent_of_the_mean_size": 1.9, "mean_absolute_difference_in_changes_between_members_as_percent_of_their_mean_size": 1.9}, "RPBE against r²SCAN+rVV10": {"on_each_member's_sign": {"agree": 3, "disagree": 0}, "on_each_pair's_order": {"agree": 3, "disagree": 0}, "mean_difference": -0.053, "mean_absolute_difference_as_percent_of_the_mean_size": 16.0, "mean_absolute_difference_in_changes_between_members_as_percent_of_their_mean_size": 18.4}}}, {"quantity": "barrier for exchange with a surface atom, in eV", "methods_and_checks": ["Plane-wave PAW in the DFT code. Sites and paths were searched on a learned potential that was corrected to each member's first method, and were converged in every semilocal one, while any hybrid's values are single points. In an exchange the adatom takes a surface atom's place, and that atom becomes the adatom. On flat faces, mostly of metals, r²SCAN+rVV10's barriers have a median error of 26% against 87 measurements, which misses our mark of 20%."], "members": [{"member": "Cu(100)", "r²SCAN+rVV10": 0.918, "PBEsol": 0.918, "RPBE": 0.77}, {"member": "Cu(110)", "r²SCAN+rVV10": 0.377, "PBEsol": 0.39, "RPBE": 0.319}], "agreement": {"margin": 0.02, "all methods": {"on_each_member's_sign": {"agree": 2, "disagree": 0}, "on_each_pair's_order": {"agree": 1, "disagree": 0}}, "PBEsol against r²SCAN+rVV10": {"on_each_member's_sign": {"agree": 2, "disagree": 0}, "on_each_pair's_order": {"agree": 1, "disagree": 0}, "mean_difference": 0.0065, "mean_absolute_difference_as_percent_of_the_mean_size": 1.0, "mean_absolute_difference_in_changes_between_members_as_percent_of_their_mean_size": 2.4}, "RPBE against r²SCAN+rVV10": {"on_each_member's_sign": {"agree": 2, "disagree": 0}, "on_each_pair's_order": {"agree": 1, "disagree": 0}, "mean_difference": -0.103, "mean_absolute_difference_as_percent_of_the_mean_size": 15.9, "mean_absolute_difference_in_changes_between_members_as_percent_of_their_mean_size": 16.6}}}, {"quantity": "adsorption energy, in eV", "methods_and_checks": ["Plane-wave PAW in the DFT code. Sites and paths were searched on a learned potential that was corrected to each member's first method, and were converged in every semilocal one, while any hybrid's values are single points. An adsorption energy is from the clean slab and the free atom, and is negative where the atom binds. Against 26 measured adsorption energies of metal atoms, nearly all on metals, r²SCAN+rVV10's median error is 26% (0.53 eV; always guessing the measured median gives 15%), and it binds too strongly in 21. That misses our mark of 10%."], "members": [{"member": "Cu(100)", "r²SCAN+rVV10": -3.412, "PBEsol": -3.362, "RPBE": -2.49}, {"member": "Cu(110)", "r²SCAN+rVV10": -3.739, "PBEsol": -3.695, "RPBE": -2.754}, {"member": "Cu(111)", "r²SCAN+rVV10": -3.188, "PBEsol": -3.116, "RPBE": -2.338}], "agreement": {"margin": 0.02, "all methods": {"on_each_member's_sign": {"agree": 3, "disagree": 0}, "on_each_pair's_order": {"agree": 3, "disagree": 0}}, "PBEsol against r²SCAN+rVV10": {"on_each_member's_sign": {"agree": 3, "disagree": 0}, "on_each_pair's_order": {"agree": 3, "disagree": 0}, "mean_difference": 0.0553, "mean_absolute_difference_as_percent_of_the_mean_size": 1.6, "mean_absolute_difference_in_changes_between_members_as_percent_of_their_mean_size": 5.1}, "RPBE against r²SCAN+rVV10": {"on_each_member's_sign": {"agree": 3, "disagree": 0}, "on_each_pair's_order": {"agree": 3, "disagree": 0}, "mean_difference": 0.919, "mean_absolute_difference_as_percent_of_the_mean_size": 26.7, "mean_absolute_difference_in_changes_between_members_as_percent_of_their_mean_size": 24.5}}}]}